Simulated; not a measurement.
{"formula": "Sr2HfTcO6", "space_group": "Fm-3m", "property": "altermagnetism and spin splitting", "method": {"name": "r²SCAN", "program": "dft", "known_error": "Its classing of a given order agreed with a second analysis for all 137 antiferromagnets in our tests, so it is as sure as the calculated order and structure."}, "notes": ["These values belong to the calculated collinear order, which may well not be the real one, and another order would have others.", "The values leave out spin–orbit coupling.", "The remaining notes are on the crystal's structure and ground state.", "r²SCAN can choose the wrong magnetic order, or give one to a crystal that really has none."], "caution": "The crystal's structure or ground state is in some doubt; see the notes after the results.", "values": {"is_altermagnet": false, "largest_spin_moment_within_a_sphere_μB": 1.62}, "structure": {"cell": {"a": 8.082}, "sites": [["Sr", "8c", 0.25, 0.25, 0.25], ["Hf", "4a", 0, 0, 0], ["Tc", "4b", 0.5, 0.5, 0.5], ["O", "24e", 0.2536, 0, 0]], "relaxed_in": "r²SCAN", "starting_structure": "a calculated one from the Alexandria database"}, "ground_state": {"method": "r²SCAN", "program": "dft", "energy_above_hull_meV_per_atom": 20, "magnetic_order": "antiferromagnetic"}, "notes_on_the_results": {"notes": ["In the calculated order, spins are opposed in 2/3 of the Tc–Tc pairs at 5.71 Å and in none at 8.08 Å. The real crystal's pattern can be another.", "It isn't an altermagnet, since a translation takes one spin's atoms to the other's, which makes the two spins' bands the same at every k-point. None of the orders that were searched is one.", "The remaining notes are on the crystal's structure and ground state.", "Without a U, the gap in r²SCAN of a compound with moments on an open d shell can be several times too narrow."]}}